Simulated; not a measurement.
{"formula": "NaLiSnO3", "space_group": "C2/m", "property": "orbital make-up of the electronic states", "method": {"name": "r²SCAN, with Löwdin's projections of the states", "program": "our DFT code", "known_error": "In our tests on 61 crystals, our DFT code and VASP agreed within 0.05 eV on a centre and 1 point on a share nine times in ten, but another choice of orbitals often changes a share by 10 to 60% of itself, and typically moves a centre by 0.1 eV, or by 0.3 for an early metal's d and 0.7 for a metal's p."}, "notes": ["Our DFT code projects the states on free atoms' orbitals, made orthogonal by Löwdin's method, and our own script averages over energy, so counts and shares are approximate.", "A shell's centre is the mean energy of the middle 80% of its filled states, over all its element's atoms, and its marks are the means around their 10% and 90% points. Its count includes its share of the bonds, so a formally empty shell has one too.", "What a shell has below the lowest energy that is counted, as in the 2s bands of N, O and F, is left out, so its count can be short.", "Energies are from the valence-band top, and states are counted down to −12 eV, or −17 for Sn 5s. A shell may have gaps between its marks, so its centre is a mean and needn't be a level. Weight in a distant band can pull a mark far out, and the centre too.", "The shares of the highest filled and the lowest empty state are means over any states that are degenerate with them. Those within 0.3 eV can differ, since a flatter band nearby can outweigh that state.", "These states are calculated without spin–orbit coupling, which would split Sn 5p.", "The remaining notes are on the crystal's structure and ground state.", "The gap in r²SCAN is typically 20 to 30% too narrow, by our tests."], "caution": "Some of these results are doubtful; see the notes after them.", "structure": {"cell": {"a": 5.429, "b": 9.311, "c": 5.5, "beta": 107.66}, "sites": [["Na", "4g", 0, 0.3438, 0], ["Li", "2a", 0, 0, 0], ["Li", "2d", 0, 0.5, 0.5], ["Sn", "4h", 0, 0.1671, 0.5], ["O", "4i", 0.1994, 0, 0.7295], ["O", "8j", 0.2425, 0.3269, 0.7118]], "relaxed_in": "r²SCAN", "starting_structure": "a calculated one from the Open Quantum Materials Database"}, "values": {"filled_shells": {"Sn 5s": {"electrons_per_atom": 0.7, "centre_eV": -5.44, "lower_mark_eV": -6.2, "upper_mark_eV": -4.7}, "Sn 5p": {"electrons_per_atom": 0.9, "centre_eV": -2.99, "lower_mark_eV": -3.8, "upper_mark_eV": -1.6}, "O 2p": {"electrons_per_atom": 5.1, "centre_eV": -1.4, "lower_mark_eV": -4.1, "upper_mark_eV": -0.2}}, "shares_within_0.3_eV_of_the_valence_band_top_percent": {"O 2p": 98, "the rest": 2}, "shares_within_0.3_eV_of_the_conduction_band_bottom_percent": {"Sn 5s": 20, "O 2p": 17, "the rest": 63}, "shares_of_the_highest_filled_state_percent": {"O 2p": 98, "the rest": 2}, "shares_of_the_lowest_empty_state_percent": {"Sn 5s": 19, "O 2p": 14, "the rest": 67}}, "ground_state": {"method": "r²SCAN", "program": "our DFT code", "energy_above_hull_meV_per_atom": 8, "magnetic_order": "none"}, "notes_on_the_results": {"notes": ["The rest of the states lies in shells that aren't named, such as most elements' outer s, or in no orbital, as between the atoms. At the conduction-band bottom it is so large that the named shells are a poor description. Most metals' empty p shells aren't projected on, so their neighbours' counts and shares take in part of that weight."]}, "run_times": {"this_property": ["Our DFT code, r²SCAN single point with density of states (12 atoms, 180 k-points, 1,584-point k-mesh for the density of states): 11 s on 16 vCPUs (AMD EPYC)."]}}